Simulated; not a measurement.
{"formula": "Ba2SeF2", "space_group": "I4/mmm", "property": "electric field gradients and quadrupole couplings", "method": {"name": "r²SCAN+rVV10", "program": "dft", "known_error": "In our tests on 74 crystals, 83 quadrupole couplings of various elements lay typically 10% from the measured ones, and within 25% four times in five, though small ones can be far off."}, "notes": ["The gradients are for atoms at rest. Vzz is the tensor's principal value of largest size. A coupling is the size of eQVzz/h, for the isotope's tabulated quadrupole moment Q (Stone, IAEA, INDC(NDS)-0833, 2021).", "The remaining notes are on the crystal's structure and ground state.", "The gap in r²SCAN+rVV10 is typically 20 to 30% too narrow, by our tests."], "values": {"sites": {"Ba": {"Vzz_1e21_V_per_m2": 3.9, "asymmetry": 0.0, "Vzz_axis": "along c", "isotope": "137Ba", "quadrupole_coupling_size_MHz": 22.2, "highest_NQR_line_MHz": 11.1}, "Se": {"Vzz_1e21_V_per_m2": 1.26, "asymmetry": 0.0}, "F": {"Vzz_1e21_V_per_m2": 0.92, "asymmetry": 0.0}}}, "structure": {"cell": {"a": 4.185, "c": 13.693}, "sites": [["Ba", "4e", 0, 0, 0.3646], ["Se", "2a", 0, 0, 0], ["F", "4d", 0, 0.5, 0.25]], "relaxed_in": "r²SCAN+rVV10", "starting_structure": "a calculated one from the Alexandria database"}, "ground_state": {"method": "r²SCAN+rVV10", "program": "dft", "energy_above_hull_meV_per_atom": 15, "magnetic_order": "none"}, "run_times": {"this_property": ["r²SCAN+rVV10 single point with electric field gradients (5 atoms, 400 k-points): 9 s on 4 vCPUs (AMD EPYC)."]}}